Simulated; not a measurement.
{"formula": "Zn6InGa6", "space_group": "Immm", "property": "relaxed structure and formation energy", "method": {"name": "r²SCAN", "program": "dft", "known_error": "On alloys and other crystals with few anions or none in our tests, it missed measured formation enthalpies by 0.05 eV per atom and volumes by 1.5% on average. Its competing phases and elements may have used any of our builds. Put on one zero, their energies agreed within 0.13 meV per atom in nine of ten, but about one magnetic run in fifty ended in another state."}, "notes": ["A learned potential took the relaxation's first steps, and DFT finished it. No distortion of lower symmetry was looked for, except any that an order of spins or orbitals brings, so the crystal may be unstable against one.", "The hull is built from a list of measured and predicted phases of these elements, in the same method. Most of those were relaxed by a learned potential and then loosely by DFT, which in a few left the potential's cell as it was.", "The states at the Fermi level are averaged over about 0.1 eV.", "A label such as Zn1 counts that element's sites, in the structure's order.", "The formation energy is relative to hcp Zn, tetragonal In and α-Ga.", "Our list of phases has no other structure of this formula, so none was compared."], "values": {"formation_energy_eV_per_atom": 0.101, "energy_above_hull_meV_per_atom": 102, "cohesive_energy_eV_per_atom": 2.07, "band_gap_eV": 0.0, "states_at_fermi_level_per_eV_per_atom": 0.32, "unenhanced_sommerfeld_coefficient_mJ_per_K2_per_mol_of_atoms": 0.74, "density_g_per_cm3": 6.93, "volume_Å3_per_atom": 17.05, "magnetic_order": "none", "dimensions_of_bonding": 3, "is_polar": false, "nearest_neighbours_Å": {"Ga–Ga": 2.63, "Zn–Zn": 2.63, "Zn–Ga": 2.71, "In–Ga": 3.06}, "neighbours": {"Zn1": "4 Zn at 2.63 Å, 6 Ga (2 at 2.71, 2 at 2.77 and 2 at 2.83 Å) and 2 In at 3.53 Å [distorted icosahedron]", "Zn2": "4 Zn (2 at 2.63 and 2 at 2.67 Å), 6 Ga (2 at 2.76, 2 at 2.77 and 2 at 2.80 Å) and 2 In at 3.49 Å [distorted icosahedron]", "In": "8 Ga (2 at 3.06, 4 at 3.07 and 2 at 3.27 Å) and 12 Zn (8 at 3.49 and 4 at 3.53 Å)", "Ga1": "6 Zn (4 at 2.76 and 2 at 2.77 Å), 5 Ga (1 at 3.03, 2 at 3.08 and 2 at 3.29 Å) and 2 In at 3.07 Å", "Ga2": "6 Zn (2 at 2.71 and 4 at 2.77 Å), 7 Ga (1 at 2.95, 2 at 3.08 and 4 at 3.32 Å) and 1 In at 3.06 Å", "Ga3": "7 Ga (1 at 2.63, 2 at 3.29 and 4 at 3.32 Å), 6 Zn (4 at 2.80 and 2 at 2.83 Å) and 1 In at 3.27 Å"}, "lowest_mixture_of_other_formulas": [{"formula": "Ga", "share_of_atoms": 0.462}, {"formula": "Zn", "share_of_atoms": 0.423}, {"formula": "ZnIn2", "space_group": "Fm-3m", "share_of_atoms": 0.115, "formation_energy_eV_per_atom": -0.011, "structure_is_from": "Alexandria"}], "energy_above_that_mixture_meV_per_atom": 102}, "structure": {"cell": {"a": 5.33, "b": 9.065, "c": 9.173}, "sites": [["Zn", "4i", 0, 0, 0.2524], ["Zn", "8k", 0.25, 0.25, 0.25], ["In", "2b", 0, 0.5, 0.5], ["Ga", "4g", 0, 0.1672, 0], ["Ga", "4h", 0, 0.1628, 0.5], ["Ga", "4j", 0.5, 0, 0.3564]], "relaxed_in": "r²SCAN", "before_relaxation": {"source": "a calculated one, made by putting other elements into a structure from the Materials Project or the Crystallography Open Database and relaxing it with the learned potential PET-OMat", "space_group": "Immm", "cell": {"a": 5.337, "b": 9.235, "c": 9.534}, "sites": [["Zn", "4i", 0, 0, 0.2402], ["Zn", "8k", 0.25, 0.25, 0.25], ["In", "2b", 0, 0.5, 0.5], ["Ga", "4g", 0, 0.1813, 0], ["Ga", "4h", 0, 0.1558, 0.5], ["Ga", "4j", 0.5, 0, 0.3572]]}}, "notes_on_the_results": {"notes": ["No lower state came from starting with parallel spins."]}, "run_times": {"relaxation_and_ground_state": ["The learned potential PET-MAD, first guess at the structure, which DFT may not use (13 atoms): 18 s on 4 vCPUs (Intel Xeon).", "r²SCAN single point, 4 runs (13 atoms): from 13 s (45 k-points, spin-polarised) to 26 s (160 k-points, spin-polarised, light settings) on 4 vCPUs (AMD EPYC), summing to 73 s.", "r²SCAN single point (13 atoms, 384 k-points): 8 s on 16 vCPUs (AMD EPYC).", "r²SCAN relaxation, 2 runs (13 atoms): 28 s (384 k-points, 9 steps) and 34 s (180 k-points, 16 steps) on 16 vCPUs (AMD EPYC).", "r²SCAN single point with band energies (13 atoms, 180 k-points, bands at 228 k-points): 19 s on 16 vCPUs (AMD EPYC).", "Together these used 30 vCPU-minutes."]}}